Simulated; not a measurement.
{"formula": "LiCaWF8", "space_group": "I-4", "property": "effective masses", "method": {"name": "r²SCAN+U without spin–orbit coupling or phonons, as the bare bands' conductivity masses, averaged over each edge's carriers at 300 K", "program": "The DFT code and BoltzTraP2 26.3.1"}, "notes": ["A carrier's mass is the harmonic mean over directions.", "The distance to the next band is the least at one k-point, among the states within 0.1 eV of the edge.", "A density-of-states mass is that of one band with both spins which would hold as many carriers.", "Spin–orbit coupling on its heavy atoms can change the masses markedly.", "The moments are held in their order, which a real crystal may have lost at 300 K. Another order, even of nearly the same energy, can halve or double a heavy mass.", "Values are capped at 50 mₑ. A heavier mass is only rough, and the interpolation's noise can make it far too light.", "These masses can depend strongly on the U, and with the same U two codes differed by a quarter in one of our tests. Real carriers in such a crystal may hop as small polarons, which are left out.", "Coordinates of k are in the reciprocal axes of the conventional cell.", "The remaining notes are on the crystal's structure and ground state.", "The gap in r²SCAN+U may be too narrow, but a U on Mo or W can also open a gap in a crystal that is really a metal.", "The magnetic orders were compared without spin–orbit coupling, which is strong on W, and can change which is lowest.", "r²SCAN+U can choose the wrong magnetic order, or give one to a crystal that really has none.", "A U can give moments to a compound with one d electron that really has none, as it does the metal SrVO₃, and VO₂, whose ions really pair."], "caution": "Some of these results are doubtful; see the notes after them.", "values": {"electron_mass_mₑ": 5.9, "electron_masses_by_direction_mₑ": {"in the ab plane": 3.9, "along c": "over 50"}, "electron_density_of_states_mass_mₑ": 5.7, "effective_density_of_conduction_states_at_300_K_per_cm3": 3.5e+20, "conduction_bottom_at": "zone-boundary point k = (0.5, 0.5, 0)", "distance_to_the_next_conduction_band_of_its_spin_eV": 1.35, "distance_to_the_conduction_bottom_of_the_other_spin_eV": 0.47, "hole_mass_mₑ": 23, "hole_masses_by_direction_mₑ": {"in the ab plane": 17, "along c": "over 50"}, "hole_density_of_states_mass_mₑ": 14, "effective_density_of_valence_states_at_300_K_per_cm3": 1.4e+21, "valence_top_at": "zone-boundary point k = (0.5, 0.5, 0)", "distance_to_the_next_valence_band_of_its_spin_eV": 2.33, "distance_to_the_valence_top_of_the_other_spin_eV": 2.42}, "structure": {"cell": {"a": 5.066, "c": 10.379}, "sites": [["Li", "2a", 0, 0, 0], ["Ca", "2c", 0, 0.5, 0.25], ["W", "2b", 0, 0, 0.5], ["F", "8g", 0.1403, 0.193, 0.6496], ["F", "8g", 0.1877, 0.7137, 0.069]], "relaxed_in": "r²SCAN+U (U = 3 eV on W)", "starting_structure": "a calculated one, made by putting other elements into a structure from the Materials Project or the Crystallography Open Database and relaxing it with the learned potential PET-OMat"}, "ground_state": {"method": "r²SCAN+U", "program": "dft", "energy_above_hull_meV_per_atom": 14, "magnetic_order": "ferromagnetic", "kind_of_order_is_decided_in_this_method": false}, "notes_on_the_results": {"notes": ["Electrons, whose edge lies at the zone-boundary point k = (0.5, 0.5, 0): 3.94 mₑ in the ab plane and 830 along c, with a harmonic mean of 5.89. Their density-of-states mass, that of one band with both spins which would hold as many carriers as all their valleys do, is 5.74 mₑ. At the edge's own wavevector, the next band of its spin lies 1.45 eV higher. Among the states within 0.1 eV of the edge, that vertical distance falls to about 1.35 eV. The other spin's edge lies about 0.47 eV higher.", "Holes, whose edge lies at the zone-boundary point k = (0.5, 0.5, 0): 17.3 mₑ in the ab plane and 83 along c, with a harmonic mean of 23.5. Their density-of-states mass, that of one band with both spins which would hold as many carriers as all their valleys do, is 14.5 mₑ. At the edge's own wavevector, the next band of its spin lies 2.49 eV lower. Among the states within 0.1 eV of the edge, that vertical distance falls to about 2.33 eV. The other spin's edge lies about 2.42 eV lower.", "HSE06 puts the conduction bottom in the other spin, so the electrons' masses may differ from these.", "The remaining notes are on the crystal's structure and ground state.", "The magnetic order is undecided, since the lowest states are too close to rank with confidence."], "on_the_method": {"known_error": "We have no test on magnets or on bands as narrow as its electrons' and holes', whose masses depend strongly on the functional and the U, and whose real carriers often hop as small polarons."}}, "run_times": {"this_property": ["r²SCAN+U single point with band energies, 4 runs (11 atoms, 288 k-points, spin-polarised): from 12 s (bands at 67 k-points) to 67 s (bands at 320 k-points) on 16 vCPUs (Intel Xeon), summing to 2.6 min.", "BoltzTraP2, band interpolation and Boltzmann transport (11 atoms, 3 bands, 137 irreducible k-points): 4 s on 4 vCPUs (Intel Xeon).", "Together these used 42 vCPU-minutes."]}}